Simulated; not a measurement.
{"film": "amorphous In–Ga–Zn oxide (In:Ga:Zn = 10:1:1)", "defect": "one Cl in place of an O", "series": "Cl atoms in place of O in amorphous In–Ga–Zn oxide (In:Ga:Zn = 10:1:1), from site to site", "method": "Plane-wave PAW DFT in our DFT code, at the one k-point (¼, ¼, ¼) and at the film's own fixed lattice. r²SCAN found the structures, with the middle of a smooth cutoff at 330 eV in the searches and then at 540 eV. HSE06, DD-PBE0 and HISS are single points at those structures, at 510 eV. DD-PBE0 has 1/ε∞ = 0.25 of exact exchange, by the film's calculated ε∞, and HISS is a double range-separated hybrid. An even number of electrons was relaxed without spin, and then tested for a lower magnetic state in r²SCAN, but not in the hybrids. \"HSE06, relaxed\" is no single point, but has each structure converged again in HSE06. At each charge DFT relaxed starting structures about the site. Where a first round of those gave a form of the wanted sort, with an even number of electrons, a learned potential proposed more. The lowest form of that sort was taken, which needn't be the lowest in the cell. Where hops were searched, it then settled, step by step, into any lower minimum that it reaches with its charge kept, either over less than 0.2 eV or, if that minimum is no hop away, by a way no higher than its lowest hop. The film wasn't annealed about it. At +1 it's the ion Cl⁻ at the chosen O's site, or within 2.5 Å of it. At −1, r²SCAN searched for a form that traps two further electrons on metals, of which one lies within 4.2 Å of that site or of the ion. Where there is none, or the level (+1/−1) lies over the conduction edge, it's a shallow donor as far as this search shows, and any such trap is at most metastable. Its starts had the ion at or beside its site, so that form and level are for an ion that has had no time to diffuse away. Parting into a neutral vacancy and a distant ion is often lower, and is estimated apart, where both were calculated. That adds the vacancy's formation energy to that of the added ion that is its cell's lowest in r²SCAN, with no interaction or barrier. Charge 0 wasn't searched, since all three traps of one electron that we tested gave it to the band in a larger cell. A formation energy has the Fermi level at the same method's conduction edge, counts Cl from ½Cl₂ and O from ½O₂ at rest, and has Kumagai and Oba's correction for a charge's images. A level (q/q′) is the Fermi level at which those charges' lowest forms tie. Unless they say otherwise, levels are counted from the same method's conduction edge in the perfect cell, with its atoms at rest, so a positive one is in the band. The valence edge is that cell's highest filled level, and a level under it means that the holes would rather be in the band. Two charges' forms may lie at different places, and what is calculated from both then includes the energy of that move. The edges are from a 2×2×2 mesh through Γ. Electrons that spread over more than a quarter of the atoms are the band's, and give no value. Atoms' charges and spins, lengths and harmonic wavenumbers are r²SCAN's, the last with all but the defect's own atoms held. A free energy adds the ideal gases, those atoms' modes and an O₂'s spin states, less the chosen O's three modes for each O of the film that those atoms include or replace, and no other change in the film's vibrations or edges. To see whether the glass itself had relaxed, each of r²SCAN's forms was undone and relaxed, which can miss a gain. A form one hop away wasn't, and may include one. It's the end of a hop that was recorded, and others may end lower. In, Ga and Zn count as bonded to O, F or N within 2.65, 2.35 and 2.5 Å, and to Cl within 0.35 more. Two anions are bonded within 2.1 Å, or 2.3 with Cl. A metal's count of O leaves out an added O₂. Its bond to O is broken or made if it passes that length by 0.15 Å on both sides. Coordinates are in Å from the middle of the defect's anions, or from the O that has most of a lone hole, as are a form's distances to the chosen site and to other forms. The film's change leaves out any atom that is added or taken out, with its bonds.", "film's_making": "The film is modelled by 7 cubic, periodic and stoichiometric cells of 177 atoms, with no surface and no hydrogen of their own. A learned potential cooled each from a melt, at 30 K/ps from 1,900 to 700 K, at no pressure. Most compositions were cooled more slowly, but those like this one then tend to crystallise. 1 more of this film's cells was dropped for beginning to crystallise. r²SCAN relaxed the cells to zero pressure, though a cube keeps a shear stress of about 1 GPa, and aged them: it put a vacancy (neutral, and +2) or a proton at each O, or a hydride beside each metal atom, relaxed, undid that and relaxed again, and kept any form that was over 0.04 eV lower with no O–O or metal–metal bond. A wider search can still find lower ones. A sputtered or ALD film isn't made so, and its structure may differ.", "known_errors": "At 30 sites of ten such defects in three compositions, r²SCAN's search was repeated with up to twice the starts and other random shakes. Of their 55 forms, 51 kept their energy within 0.05 eV. The other four differed by 0.3 to 0.5 eV (20 to 35% of r²SCAN's mean gap), two each way, so a search can miss a lower form. The two that fell were among the five traps beside F or Cl, so the level (+1/−1) may well be too high, there by 0.15 eV. In cells four times as large, relaxed again in r²SCAN at the lower cutoff and with no new search, 55 formation energies moved by 0.13 eV, and 39 levels by 0.12 (root mean squares; both about 9% of that gap). Those of charged added O, of two holes and of two trapped electrons moved by up to 0.5. At the same structures, 16 r²SCAN levels differed in VASP by 0.04 eV, and 47 formation energies by 0.08 (root mean squares; 3 and 6% of that gap). At 15 sites this defect's formation energy at +1 was higher there, by 0.13 eV (9%) on average, for a reason that we haven't traced. From each method's conduction edge, 27 two-electron levels of added O, and of N, F or Cl in an O's place, lay on average 0.60 eV higher in r²SCAN than in the RPA with G₀W₀'s edge, and 0.42 higher in HSE06 (20 and 14% of G₀W₀'s gap). DD-PBE0's and HISS's differed from the RPA's by 2 and 4% of it (root mean squares).", "lab_check": "No energy or level of this defect in an amorphous film was compared with a measurement, so those and their trends with composition are unchecked. In crystals, the enthalpies of making ZnCl₂, GaCl₃ and InCl₃ from their metals' oxides and Cl₂, with O₂ given off, were compared with measured ones, at 298 K and with r²SCAN's harmonic modes. HSE06's were 0.06 eV off for each Cl (a root mean square; 25% of these small enthalpies), within our bar of 0.2 eV, r²SCAN's 28%, DD-PBE0's 24% and HISS's 9%. HSE06's changes between metals were off by 12% of the measured changes, within our bar of 50%. None has dispersion, which would lower these open crystals, so errors may cancel there. HSE06's gap of amorphous InGaZnO₄ is 21% under measured ones, and DD-PBE0's and HISS's are 8 to 9% over.", "cell": {"atoms": "In60 Ga6 Zn6 O105", "side_Å": 13.31, "film's_density_g/cm³": 6.57}, "site": "cell 2, site 77 (In2GaZn), an O that was chosen at random, apart from its cell's others", "that_O_in_the_perfect_film": {"its_metals_(and_how_many_O_each_has)": "Zn at 1.97 Å (4 O), In at 2.13 Å (6 O), Ga at 2.15 Å (5 O), In at 2.21 Å (5 O)", "Bader_charge_e": -1.29, "electron's_potential_energy_over_the_mean_at_O_eV": 0.16, "atoms_within_3.5_Å_of_it_xyz": "O 0.00 0.00 0.00; Zn -0.39 -1.20 1.52; In 0.86 0.22 -1.93; Ga 1.82 0.56 0.99; In -0.91 2.01 0.13; O 0.65 1.97 1.54; O 2.21 -1.33 0.98; O 2.46 1.15 -0.69; O 0.21 2.33 -1.77; O -2.31 -0.90 1.98; O -2.41 -1.78 -1.11; O -2.80 1.47 0.72; O -0.63 -3.10 0.92; O 1.99 -1.57 -2.18; O -0.90 0.34 -3.21; O 0.67 -0.93 3.27"}, "cell's_gap_eV": {"r²SCAN": 1.1, "HSE06": 2.11, "DD-PBE0": 2.8, "HISS": 3.0, "HSE06, relaxed": 2.17}, "calculated_static_permittivity_in_the_correction": 14.6, "charges": [{"charge": "+1", "starting_structures": "25", "it_is": "a chloride ion", "its_anions": [{"atom": "Cl", "its_metals_(and_how_many_O_each_has)": "Zn at 2.39 Å (3 O), In at 2.49 Å (5 O), In at 2.66 Å (4 O)", "Bader_charge_e": -0.66}], "from_the_chosen_site_Å": 0.68, "film's_change": {"furthest_move": "Zn by 0.42 Å"}, "atoms_within_3.5_Å_xyz": "Cl 0.00 0.00 0.00; Zn -0.02 -0.98 2.18; In 1.47 0.78 -1.85; In -0.53 2.58 0.40; O -2.24 -1.53 -0.85; Ga 2.47 1.00 1.32; O 1.09 2.24 1.70; O -0.27 -2.74 1.26; O 2.60 -0.86 1.30; O -1.91 -0.50 2.33; O -0.43 0.78 -2.98; Ga -1.16 -2.88 -0.37; O -2.34 1.89 1.04; O 0.63 2.77 -1.48; In -3.20 -0.07 0.46; O 2.88 1.57 -0.41; O 2.48 -1.08 -1.92; In -2.10 -0.53 -2.71", "its_own_atoms'_wavenumbers_cm⁻¹": [301, 207, 187], "formation_energy_eV": {"r²SCAN": 0.82, "HSE06": 1.01, "DD-PBE0": 1.3, "HISS": 1.33, "HSE06, relaxed": 1.05}, "of_which_the_images'_correction_in_r²SCAN_eV": 0.1, "to_add_for_a_free_energy_eV": {"against": "1 bar of Cl₂ and 0.2 bar of O₂", "100 °C": -0.03, "250 °C": -0.04}}, {"charge": "−1", "starting_structures": "34, of which 34 shared their charge with a band, or had no bond to hold it", "no_form": "r²SCAN found none here, and the hybrids weren't tried."}], "levels_from_the_conduction_edge_eV": "None was found: in r²SCAN no form kept further electrons at the defect, so there it's probably a shallow donor.", "formation_energy_of_this_site's_bare_vacancy,_before_any_settling_elsewhere,_by_charge_eV": {"+2": {"r²SCAN": 2.27, "HSE06": 2.36, "DD-PBE0": 2.98, "HISS": 3.37, "HSE06, relaxed": 2.4}}, "energy_of_filling_it_from_½Cl₂,_with_electrons_at_the_conduction_edge_eV": {"from charge +2 to +1": {"r²SCAN": -1.45, "HSE06": -1.35, "DD-PBE0": -1.68, "HISS": -2.04, "HSE06, relaxed": -1.35}}, "note_on_the_runs": "A run of rough relaxations has up to four, with the time of all and the steps of the longest.", "run_times": ["rough r²SCAN relaxations of a search, in our DFT code, 18 runs (177 atoms): 105 to 1,702 s each on 4 vCPUs (AMD EPYC, Intel Xeon).", "relaxations with a learned potential, and not DFT (177 atoms): 7 s on one shared H100.", "r²SCAN relaxation and single point, in our DFT code, 2 runs (177 atoms): 244 to 323 s each on 8 vCPUs (AMD EPYC, Intel Xeon).", "single points in HSE06, DD-PBE0, HISS, with the search for lower states, in our DFT code (177 atoms): 66 s on one H100.", "HSE06 relaxation and single point, in our DFT code (177 atoms): 29 s on one H100.", "r²SCAN force constants by finite differences, in our DFT code, 2 runs (177 atoms): 342 to 409 s each on 8 vCPUs (AMD EPYC).", "the molecule Cl₂ in each method, with its modes, in our DFT code (2 atoms): 186 s on 8 vCPUs (Intel Xeon).", "the molecule O₂ in each method, in our DFT code (2 atoms): 82 s on one H200.", "rough r²SCAN relaxations of a search, in our DFT code (177 atoms): 32 s on 8 vCPUs (AMD EPYC).", "single points in HSE06, DD-PBE0, HISS, with the search for lower states, in our DFT code (177 atoms): 40 s on one H200.", "HSE06 relaxation and single point, in our DFT code (177 atoms): 27 s on one H200.", "single points in r²SCAN, HSE06, DD-PBE0, HISS, with the search for lower states, in our DFT code (177 atoms): 156 s on one H200.", "single points in HSE06, with the search for lower states, in our DFT code (177 atoms): 43 s on one H200."]}